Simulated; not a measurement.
{"formula": "Pu2O3", "space_group": "Ia-3", "property": "effective masses", "method": {"name": "r²SCAN without spin–orbit coupling or phonons, as the bare bands' conductivity masses, averaged over each edge's carriers at 300 K", "program": "The DFT code and BoltzTraP2 26.3.1"}, "notes": ["The distance to the next band is the least at one k-point, among the states within 0.1 eV of the edge.", "The masses are averaged over magnetic domains.", "A density-of-states mass is that of one band with both spins which would hold as many carriers.", "The moments are held in their order, which a real crystal may have lost at 300 K. Another order, even of nearly the same energy, can halve or double a heavy mass.", "In reality an actinide's 5f bands are much changed by spin–orbit coupling and by correlation, which are left out, so the figures for any edge that is made of them are only a rough guide.", "The remaining notes are on the crystal's structure and ground state.", "A partly filled 5f shell has several states in r²SCAN, and a calculation can end in one that is up to 0.1 eV per atom above the lowest, with another gap and another ranking of the magnetic orders.", "r²SCAN puts the filled 5f levels of plutonium too high and the empty ones too low, so the real gap may be much wider than r²SCAN's, as it was by 1.5 to 2 eV in our tests of three dioxides.", "With spin–orbit coupling a gap in r²SCAN is usually too narrow, so it needn't be nearer the real one than the gap without.", "r²SCAN can choose the wrong magnetic order, or give one to a crystal that really has none."], "caution": "Some of these results are doubtful; see the notes after them.", "values": {"electron_mass_mₑ": 4.3, "electron_density_of_states_mass_mₑ": 2.1, "effective_density_of_conduction_states_at_300_K_per_cm3": 7.5e+19, "conduction_bottom_at": "Γ", "distance_to_the_next_conduction_band_of_its_spin_eV": 0.05, "distance_to_the_conduction_bottom_of_the_other_spin_eV": 0.15, "hole_mass_mₑ": 39, "hole_density_of_states_mass_mₑ": 16, "effective_density_of_valence_states_at_300_K_per_cm3": 1.7e+21, "valence_top_at": "Γ", "distance_to_the_next_valence_band_of_its_spin_eV": 0.0, "distance_to_the_valence_top_of_the_other_spin_eV": "over 3"}, "structure": {"cell": {"a": 10.996}, "sites": [["Pu", "8a", 0, 0, 0], ["Pu", "24d", 0.2742, 0, 0.25], ["O", "48e", 0.103, 0.1369, 0.6301]], "relaxed_in": "r²SCAN", "starting_structure": "a calculated one from the Materials Project"}, "ground_state": {"method": "r²SCAN", "program": "dft", "energy_above_hull_meV_per_atom": 0, "magnetic_order": "ferromagnetic"}, "notes_on_the_results": {"notes": ["Spin–orbit coupling, which is left out, takes much of r²SCAN's gap, so the real masses may be far from these, and even several times lighter.", "Holes, whose edge lies at Γ: 39.1 mₑ in all directions. Their density-of-states mass, that of one band with both spins which would hold as many carriers as all their valleys do, is 16.4 mₑ. At the edge's own wavevector, the next band of its spin lies 0.02 eV lower. Among the states within 0.1 eV of the edge, that vertical distance falls to zero. The other spin's edge lies about 3.62 eV lower.", "HSE06 puts the valence top at H, so the holes' masses may differ from these.", "The gap of these bands, 0.19 eV, is well under HSE06's, 1.30, so their edges may be other states than the real ones, or have other shapes.", "The remaining notes are on the crystal's structure and ground state.", "The ground state's moments on plutonium are the spins alone, without the orbital moments that spin–orbit coupling brings. The real moments on plutonium, and their order, may be quite different, or they may vanish.", "A distortion to a lower symmetry strains the crystal by up to 0.4% and shifts atoms by up to 0.02 Å, which is averaged out in the structure that is given."], "on_the_method": {"known_error": "We have no test on magnets or on bands as narrow as its electrons' and holes', whose masses depend strongly on the functional, and whose real carriers often hop as small polarons."}}, "run_times": {"this_property": ["r²SCAN single point with band energies, 9 runs (40 atoms, 72 k-points, spin-polarised): from 5.6 min (bands at 36 k-points) to 12 min (bands at 132 k-points) on 16 vCPUs (AMD EPYC), summing to 87 min.", "BoltzTraP2, band interpolation and Boltzmann transport (40 atoms, 41 bands, 160 irreducible k-points): 8 s on 4 vCPUs (Intel Xeon).", "Together these used 23 vCPU-hours."]}}